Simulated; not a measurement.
{"property": "XPS core-level shifts at a defect", "host": "In₀.₅Ga₀.₅As, with In and Ga in alternate (001) planes (the real alloy is mostly random)", "formula": "InGaAs2", "space_group": "P-4m2", "defect": "S on a site of As next to an interstitial H", "symbol": "S_As–H_i(0)", "charge": 0, "series": ["Core-level shifts of S in In₀.₅Ga₀.₅As, with In and Ga in alternate (001) planes (the real alloy is mostly random)", "Core-level shifts of the host's atoms around a guest on a site of As next to an interstitial H in In₀.₅Ga₀.₅As, with In and Ga in alternate (001) planes (the real alloy is mostly random)"], "method": "Every value is calculated by DFT, and not measured, in the plane-wave PAW program VASP 6.6.1. The cell has 216 sites, on a lattice from r²SCAN in our DFT code, with one mean-value k-point, a cutoff of 410 eV, a finer grid for the density than usual and the PAW files As_GW, Ga_GW, H, In and S_GW. The In that gets a hole has In_d instead, whose d shell is in the valence, both with the hole and without, but not in the relaxation or the table of atoms. The start is the lowest state of this charge in an earlier search of many sites, shapes and spins, in r²SCAN and HSE06. Its relaxation is in the meta-GGA r²SCAN, as a closed shell. That state's bonds, charges and core levels are used to choose at most three atoms, within 5.5 Å of the defect. On that structure, r²SCAN, the screened hybrid HSE06 and the GGA PBEsol give each one's binding energy as the difference of two total energies (ΔSCF), without and with a whole core hole. Its electron leaves the cell, the valence electrons relax, and the atoms and the other core electrons are held. The hole has no spin, and there is no spin–orbit coupling. Such an energy holds a constant of the PAW file, so only its shift is given, from a reference in the same supercell. Our own code aligns each cell with the perfect one by its far atoms' core levels, and takes out the potential of a charged defect's images, as Kumagai and Oba's point charges (Phys. Rev. B 89, 195205) in the crystal's calculated static permittivity. Bader charges are from critic2, with the smooth valence density summed in the whole density's basins, so they can differ from all-electron ones. The warm-ups start from neutral atoms' density, which in a charged cell draws a harmless warning from VASP's mixer (BRMIX).", "definitions": "A positive shift is to a higher binding energy. It's that between two peaks of one sample, with one Fermi level, in the limit of few defects. A defect that moves the Fermi level also moves all the peaks together, which isn't counted. A charged defect's own potential is counted, with no screening by free carriers or by a nearby defect of the other sign. The initial-state part is from the Kohn–Sham core level in the ground state, and the screening part is the rest, which is negative where the electrons screen the hole better than at the reference. The final state is the one that an SCF with a closed shell reached, and there are no satellites, widths or intensities. Few atoms lie beside a dilute defect, so a shift doesn't show that its peak could be seen. A small v is a vacancy.", "lab_check": "This method missed its lab check, whose mark was a mean miss of 25%. On 36 shifts of a host's atom with one or two known bonds changed, r²SCAN's mean miss was 0.63 eV, or 56% of the measured shifts' mean size (59% in HSE06 and 52% in PBEsol). Of the 34 that were measured at 0.3 eV or more, it gave 33 the right sign and 1 almost no shift, but it gave the smaller shift of Si–H in silicon the wrong sign. All are lines of O, C, Si, Ge or As, so no metal's line was checked, and none was measured at a lone defect in a bulk crystal. They are of the same bond at a surface, at an interface or in a film, where its strain, screening and charge differ. Our shift was too large in 13 of the 14 where our defect was charged (mostly O–H), and too small in 15 of the 22 where it was neutral. On 6 shifts between two forms of a guest, mostly in heavily doped or implanted samples, r²SCAN's mean miss was 2.55 eV (89%), with every sign right. Most of that miss is from two shifts in SiO₂ between forms of opposite charge, which it made about 2.5 times too large.", "known_error": "In our tests in r²SCAN, a cell about twice as large moved 35 shifts at 16 charged defects by a mean 0.02 eV (1.5% of their mean size) and at most 0.08, and 12 shifts at 6 neutral ones by a mean 0.04 eV (6%) and at most 0.15, at a deep defect in silicon. A cutoff of 600 eV with harder PAW files for the light elements moved 20 shifts by a mean 0.01 eV (0.7%). Like atoms' core levels in the perfect cells differ by up to 0.04 eV, and mostly by under 0.01, so a shift of under 0.1 eV means little. Searching 61 defects again, with three times the random moves, found a lower state at 7 of their 183 stable charges (4%).", "notes": ["H has no core level.", "With one k-point, atoms that should be alike beside a deep defect in silicon can differ in their places and shifts, and the most shifted of them is the one given. This host's narrow gap probably gives it the same error.", "In our tests on a few gas molecules, the frozen core of this PAW file for S made S 2p shifts about 6% larger than all-electron ΔSCF's in PySCF.", "This PAW file for As freezes the shallow 3d shell that holds the hole, which can put its shifts off, above all beside O or F. "], "lines": [{"line": "S 2p", "atom": "S1", "which": "the defect's own S", "neighbours_in_r²SCAN": "1 Ga at 2.36 Å and 2 In at 2.57 Å", "Bader_charge_in_r²SCAN_e": -0.85, "against": "the line of S_As(+1) in the same crystal", "shift_eV": {"r²SCAN": -0.71, "HSE06": -0.72, "PBEsol": -0.67}, "agreement_between_methods": "The three methods agree on the sign. They span 0.05 eV, or 7% of their mean size.", "parts_in_r²SCAN_eV": {"initial_state": -0.84, "screening": 0.13}, "alignment_and_images_included_in_r²SCAN_eV": -0.16, "reference_sites_in_r²SCAN": [{"neighbours": "2 Ga at 2.52 Å and 2 In at 2.65 to 2.66 Å", "Bader_charge_e": -0.88}]}, {"line": "In 3d", "atom": "In7", "which": "the In whose bonds the defect changes most, or one of several such, which is on or near a site of its own, 2.6 Å from the nearest part of the defect", "neighbours_in_r²SCAN": "1 S at 2.57 Å and 3 As at 2.61 to 2.63 Å", "Bader_charge_in_r²SCAN_e": 0.81, "against": "the line of In in the perfect crystal", "shift_eV": {"r²SCAN": 0.28, "HSE06": 0.29, "PBEsol": 0.24}, "agreement_between_methods": "The three methods agree on the sign. They span 0.05 eV, or 19% of their mean size.", "parts_in_r²SCAN_eV": {"initial_state": 0.2, "screening": 0.08}, "alignment_and_images_included_in_r²SCAN_eV": 0.0, "reference_sites_in_r²SCAN": [{"neighbours": "4 As at 2.63 Å", "Bader_charge_e": 0.71}]}, {"line": "As 3d", "atom": "As15", "which": "of the As at and around the defect, the one with the largest initial-state shift, which is on or near a site of its own, 3.0 Å from the nearest part of the defect", "neighbours_in_r²SCAN": "2 Ga at 2.45 to 2.46 Å and 2 In at 2.61 to 2.64 Å", "Bader_charge_in_r²SCAN_e": -0.7, "against": "the line of As in the perfect crystal", "shift_eV": {"r²SCAN": -0.13, "HSE06": -0.14, "PBEsol": -0.13}, "agreement_between_methods": "The three methods agree on the sign. They span 0.01 eV, or 8% of their mean size.", "parts_in_r²SCAN_eV": {"initial_state": -0.15, "screening": 0.02}, "alignment_and_images_included_in_r²SCAN_eV": 0.0, "reference_sites_in_r²SCAN": [{"neighbours": "2 Ga at 2.48 Å and 2 In at 2.63 Å", "Bader_charge_e": -0.69}]}], "structure_in_r²SCAN": {"shape": "One S lies on a 4-fold site of As, with 1 Ga at 2.36 Å and 2 In at 2.57 Å. One H lies between the sites, with 1 Ga at 1.61 Å. Those two atoms are 5.26 Å apart.", "largest_force_eV_per_Å": 0.03, "triplet_above_the_closed_shell_at_this_structure_and_k_point_eV": 1.2, "references": {"S_As(+1)": "One S lies on a 4-fold site of As, with 2 Ga at 2.52 Å and 2 In at 2.65 to 2.66 Å."}, "primitive_cell_Å": ["4.1530 0.0000 0.0000", "0.0000 4.1530 0.0000", "0.0000 0.0000 5.9224"], "supercell_matrix": [[3, -3, 0], [3, 3, 0], [0, 0, 3]], "nearest_image_Å": 17.6}, "run_times": ["r²SCAN relaxation in VASP, with core levels and a triplet's single point, 2 runs (216 to 217 atoms): 1,845 to 2,400 s each on 16 vCPUs (AMD EPYC).", "r²SCAN relaxation of the perfect cell in VASP, with core levels (216 atoms): 1,506 s on 16 vCPUs (AMD EPYC).", "r²SCAN single point in VASP, and its Bader charges in critic2, 3 runs (216 to 217 atoms): 931 to 1,567 s each on 16 vCPUs (AMD EPYC, Intel Xeon).", "r²SCAN single points without a core hole and with each, in VASP, from a semilocal warm-up, 5 runs (216 to 217 atoms): 1,099 to 3,364 s each on 16 vCPUs (AMD EPYC, Intel Xeon).", "HSE06 single point without a core hole, in VASP, from a semilocal warm-up, 5 runs (216 to 217 atoms): 2,080 to 3,449 s each on 16 vCPUs (AMD EPYC).", "HSE06 single point with a core hole, in VASP, from a semilocal warm-up, 6 runs (216 to 217 atoms): 2,203 to 3,336 s each on 16 vCPUs (AMD EPYC, Intel Xeon).", "PBEsol single points without a core hole and with each, in VASP, from a semilocal warm-up, 5 runs (216 to 217 atoms): 632 to 1,661 s each on 16 vCPUs (AMD EPYC, Intel Xeon).", "PBEsol single point without a core hole, in VASP, from a semilocal warm-up (216 atoms): 262 s on 16 vCPUs (AMD EPYC)."]}